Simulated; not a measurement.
{"material": "amorphous Sb₂₈Ge₂₄Se₂₅Te₂₃", "nominal_atomic_percent": {"Ge": 24.0, "Sb": 28.0, "Se": 25.0, "Te": 23.0}, "how_its_cells_were_made": "A learned potential (a NEP) cooled 6 melts of about 100 atoms (starting temperature 1200 K) at 0.7 K/ps, under 0.3 GPa, and another, PET-MAD, annealed them. VASP, in r²SCAN+rVV10 without spin, then relaxed each glass's atoms and volume at 0 K. The melts were cooled under a load, which was chosen to bring six trial glasses near their measured densities. So fast a quench leaves more disorder than a real glass has, and the composition may really crystallise or unmix.", "cell": "Number 5 of 6. One cell's values scatter about the glass's.", "atoms_in_the_cell": {"Ge": 24, "Sb": 28, "Se": 25, "Te": 23}, "structure": {"method": "A learned potential's quench, last relaxed in r²SCAN+rVV10 by our DFT code.", "cubic_cell_side_angstrom": 14.484, "positions_angstrom": {"Ge": [[12.67, 4.23, 0.11], [1.98, 11.61, 9.23], [6.69, 0.03, 3.32], [12.72, 0.54, 13.86], [9.89, 10.16, 1.19], [6.93, 5.93, 9.5], [13.69, 8.1, 14.05], [2.62, 4.27, 0.05], [7.0, 10.8, 3.9], [2.31, 2.91, 8.45], [6.3, 6.1, 5.63], [8.85, 10.91, 5.53], [6.11, 3.39, 2.62], [5.1, 2.12, 5.71], [4.32, 9.36, 1.49], [13.12, 10.74, 11.18], [10.34, 12.62, 4.54], [0.63, 5.46, 5.93], [11.63, 5.9, 12.36], [5.1, 4.45, 10.62], [4.96, 9.85, 4.91], [13.76, 3.8, 10.15], [1.05, 2.43, 2.87], [10.92, 6.14, 3.32]], "Sb": [[11.13, 10.96, 13.03], [12.9, 11.84, 4.38], [10.07, 1.45, 9.83], [13.69, 13.57, 2.12], [4.32, 7.53, 12.66], [9.09, 9.17, 9.63], [3.39, 7.94, 7.76], [9.19, 2.14, 14.43], [2.62, 7.14, 5.04], [8.02, 8.62, 2.74], [8.56, 13.93, 13.27], [5.3, 11.48, 10.21], [14.43, 12.92, 10.43], [8.29, 6.84, 13.82], [6.41, 3.24, 12.73], [5.21, 7.58, 3.46], [10.06, 8.53, 4.86], [10.56, 4.88, 7.08], [13.7, 3.59, 4.52], [1.22, 13.86, 12.81], [6.68, 12.37, 1.75], [2.41, 11.39, 13.65], [8.21, 11.59, 8.04], [10.21, 0.5, 5.81], [2.52, 11.13, 4.91], [3.59, 0.47, 11.56], [13.66, 7.65, 9.07], [14.1, 0.7, 7.61]], "Se": [[8.22, 1.77, 2.52], [11.62, 6.28, 9.89], [4.78, 5.67, 7.43], [6.92, 3.77, 5.02], [4.68, 1.34, 3.26], [1.27, 9.09, 3.95], [1.05, 1.92, 10.2], [1.4, 10.34, 7.28], [4.62, 2.64, 9.01], [14.11, 5.81, 13.1], [5.47, 9.47, 7.21], [10.99, 13.68, 12.34], [12.88, 0.42, 5.27], [11.16, 8.12, 13.47], [12.59, 2.75, 8.11], [1.81, 1.69, 6.47], [11.36, 1.56, 1.22], [3.75, 13.19, 8.86], [1.38, 5.13, 8.25], [6.62, 8.27, 10.35], [3.16, 10.06, 10.68], [8.9, 10.81, 11.68], [1.47, 0.04, 3.13], [0.13, 9.03, 11.85], [10.44, 4.07, 4.58]], "Te": [[3.02, 4.19, 2.92], [8.53, 6.98, 6.94], [8.73, 5.05, 11.62], [8.52, 3.11, 8.17], [9.19, 5.11, 1.47], [6.9, 14.43, 5.94], [5.14, 12.85, 12.74], [12.04, 9.64, 2.73], [3.51, 11.95, 1.83], [5.7, 5.57, 14.33], [2.79, 5.27, 11.51], [6.2, 9.61, 14.17], [13.57, 5.68, 2.63], [7.54, 0.58, 10.85], [4.09, 1.94, 14.07], [0.4, 2.59, 0.31], [12.12, 2.64, 12.18], [10.51, 13.39, 8.19], [13.09, 7.13, 6.28], [14.34, 11.23, 0.63], [9.65, 12.76, 1.98], [2.46, 7.87, 0.29], [12.27, 10.09, 8.75]]}}, "density": {"method": "The volume that VASP's r²SCAN+rVV10 gave after the learned potential's quench.", "known_error": "It was about 4% under the measured density in 32 chalcogenide glasses and films.", "g_per_cm3": 5.5}, "thermal_conductivity": {"method": "Calculated by the harmonic theory of Allen and Feldman, in r²SCAN+rVV10 without spin, by our plane-wave PAW DFT code. That relaxed the cell's atoms again at its volume, to 0.003 eV/Å, and found its force constants by perturbation theory, at 300 eV and Γ. They were interpolated to 4×4×4 wavevectors, with the long-ranged forces of the Born charges. A mode's diffusivity sums its couplings to the others by the heat flux, and we gave that sum's delta function a Gaussian's standard deviation of 0.32 meV, which is four spacings of the lower half of the modes. The modes have Bose–Einstein statistics, and the structure is frozen at every temperature. Anharmonicity, the long free paths of sound waves, any electrons' heat and a film's interfaces are left out.", "known_error": "It usually reads low, and it failed its check on changes. For about 35 chalcogenide glasses and films at room temperature, it gave a median of about 0.75 of the measured value, and 0.6 to 1.15 for eight in ten. Most bulk selenides read about 0.7, as did Ge₂Sb₂Te₅, the best-measured film, while one laboratory's films and two Te-rich glasses mostly read high. It followed the changes among bulk Ge–Ga–Se glasses, but among like tellurides it did worse than assuming none. Other temperatures are unchecked, and many such glasses soften or crystallise below 600 K.", "at_300_k_w_per_m_k": 0.174, "along_x_y_and_z_at_300_k_w_per_m_k": [0.173, 0.171, 0.178], "by_temperature_w_per_m_k": {"100 K": 0.16, "150 K": 0.168, "200 K": 0.172, "250 K": 0.173, "300 K": 0.174, "400 K": 0.175, "500 K": 0.175, "600 K": 0.175}}, "dielectric_response": {"method": "Perturbation theory in r²SCAN+rVV10 by our DFT code, on one shifted k-point, with the ions' part from the harmonic modes at Γ. One soft mode can dominate that part in a cell.", "known_error": "These weren't checked against measurements, and defect levels in a quenched cell's gap can inflate them. In 99 chalcogenide cells the electronic constant was a median 6% above that of a method in VASP, and the static one 9%. In this cell, the program warned that the k-points may be too few for this response.", "electronic_dielectric_constant": 18.2, "static_dielectric_constant": 40.0, "mean_born_charges_e": {"Ge": 2.2, "Sb": 2.29, "Se": -2.5, "Te": -2.37}}, "run_times": ["r²SCAN+rVV10 relaxation, perturbation theory with a field and Allen–Feldman sums in our DFT code (100 atoms): 1,063 s on 16 vCPUs (AMD EPYC)."]}